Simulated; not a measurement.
{"series": "(CH3)2NNH2* + O* → CH3N(CH2)NH2* + OH*, on the clean faces of conductors", "what_changes": "the face", "about": "These values are gathered from the members' own records, and the series may have further members that aren't given here. A pair of members is compared in the methods that have both. The methods disagree on it if two put it in opposite orders, each by more than any stated margin, and it's otherwise too close to tell if one is within that margin. Signs are counted likewise. A percentage is null where the mean size is within the margin. Agreement between methods doesn't show that they're right.", "quantities": [{"quantity": "the reaction's energy, in eV", "methods_and_checks": ["Plane-wave PAW DFT. rev-vdW-DF2 made the structures and vibrations, from starts that learned potentials proposed, and r²SCAN+rVV10, optB88-vdW and RPBE are single points on those structures. optB88-vdW is close kin to rev-vdW-DF2, so their agreement shows little, and RPBE has no dispersion, so it binds large fragments too weakly. A star marks what is adsorbed. Each fragment is alone in its cell on a clean face, where a film that grows is crowded and rough. Energies are electronic, with no zero-point energy unless they say so. Against 9 binding energies of H, O and small molecules on Ru, Rh and Ir, derived from measurements, the mean absolute error was 0.33 eV (29% of the mean size) in rev-vdW-DF2, 0.49 (43%) in r²SCAN+rVV10, 0.33 (29%) in optB88-vdW and 0.29 (25%) in RPBE. In rev-vdW-DF2, all of them were too strong. RPBE's error is mostly that of NH₃ and two alkanes, which it binds too weakly or not at all. In rev-vdW-DF2, 7 differences between them of over 0.2 eV (0.61 on average) were 25% off, and 100% had the right sign. So rev-vdW-DF2 missed our pass mark (0.2 eV and 25%, with differences under 50% off and 85% right in sign). Trends between faces are barely tested. No measured case had a halogen, a precursor or a large ligand, or was on Mo or a compound."], "members": [{"member": "Mo(110)", "rev-vdW-DF2": 0.33, "r²SCAN+rVV10": 0.28, "optB88-vdW": 0.44, "RPBE": 0.54}, {"member": "Ru(0001)", "rev-vdW-DF2": 0.23, "r²SCAN+rVV10": 0.23, "optB88-vdW": 0.31, "RPBE": 0.36}, {"member": "W(110)", "rev-vdW-DF2": 0.41, "r²SCAN+rVV10": 0.34, "optB88-vdW": 0.52, "RPBE": 0.6}], "agreement": {"margin": 0.05, "all methods but RPBE": {"on_each_member's_sign": {"agree": 3, "disagree": 0}, "on_each_pair's_order": {"agree": 2, "disagree": 0, "too_close_to_tell": 1}}, "all methods": {"on_each_member's_sign": {"agree": 3, "disagree": 0}, "on_each_pair's_order": {"agree": 2, "disagree": 0, "too_close_to_tell": 1}}, "r²SCAN+rVV10 against rev-vdW-DF2": {"on_each_member's_sign": {"agree": 3, "disagree": 0}, "on_each_pair's_order": {"agree": 2, "disagree": 0, "too_close_to_tell": 1}, "mean_difference": -0.04, "mean_absolute_difference_as_percent_of_the_mean_size": 12.4, "mean_absolute_difference_in_changes_between_members_as_percent_of_their_mean_size": 38.9}, "optB88-vdW against rev-vdW-DF2": {"on_each_member's_sign": {"agree": 3, "disagree": 0}, "on_each_pair's_order": {"agree": 3, "disagree": 0}, "mean_difference": 0.1, "mean_absolute_difference_as_percent_of_the_mean_size": 30.9, "mean_absolute_difference_in_changes_between_members_as_percent_of_their_mean_size": 16.7}, "RPBE against rev-vdW-DF2": {"on_each_member's_sign": {"agree": 3, "disagree": 0}, "on_each_pair's_order": {"agree": 3, "disagree": 0}, "mean_difference": 0.177, "mean_absolute_difference_as_percent_of_the_mean_size": 54.6, "mean_absolute_difference_in_changes_between_members_as_percent_of_their_mean_size": 44.4}}}, {"quantity": "the barrier, as the rise from the reactants to the highest of them, the top and the products, in eV", "methods_and_checks": ["Plane-wave PAW DFT. rev-vdW-DF2 made the structures and vibrations, from starts that learned potentials proposed, and r²SCAN+rVV10, optB88-vdW and RPBE are single points on those structures. optB88-vdW is close kin to rev-vdW-DF2, so their agreement shows little, and RPBE has no dispersion, so it binds large fragments too weakly. A star marks what is adsorbed. Each fragment is alone in its cell on a clean face, where a film that grows is crowded and rough. Energies are electronic, with no zero-point energy unless they say so. Against 15 barriers of small molecules on Ru, Rh, Ir and NiAl, derived from measurements (three are those of functionals that match molecular beams, one of them RPBE), the mean absolute error was 0.41 eV (46% of the mean size) in rev-vdW-DF2, 0.50 (55%) in r²SCAN+rVV10, 0.35 (39%) in optB88-vdW and 0.16 (18%) in RPBE. On average rev-vdW-DF2 put the 7 from the gas 0.56 eV (77%) too low, the 5 splittings on the surface 0.29 eV (31%) too low and the 3 recombinations 0.28 eV (22%) too high. In rev-vdW-DF2, 29 differences between them of over 0.2 eV (0.87 on average) were 58% off, and 86% had the right sign. So rev-vdW-DF2 missed our pass mark (0.2 eV and 25%, with differences under 50% off and 85% right in sign). RPBE met it. Trends between faces are barely tested. No measured case had a halogen, a precursor or a large ligand, or was on Mo or a silicide."], "members": [{"member": "Mo(110)", "rev-vdW-DF2": 1.31, "r²SCAN+rVV10": 1.34, "optB88-vdW": 1.4, "RPBE": 1.47}, {"member": "Ru(0001)", "rev-vdW-DF2": 1.38, "r²SCAN+rVV10": 1.4, "optB88-vdW": 1.48, "RPBE": 1.53}, {"member": "W(110)", "rev-vdW-DF2": 1.4, "r²SCAN+rVV10": 1.45, "optB88-vdW": 1.48, "RPBE": 1.55}], "agreement": {"margin": 0.05, "all methods but RPBE": {"on_each_member's_sign": {"agree": 3, "disagree": 0}, "on_each_pair's_order": {"agree": 2, "disagree": 0, "too_close_to_tell": 1}}, "all methods": {"on_each_member's_sign": {"agree": 3, "disagree": 0}, "on_each_pair's_order": {"agree": 2, "disagree": 0, "too_close_to_tell": 1}}, "r²SCAN+rVV10 against rev-vdW-DF2": {"on_each_member's_sign": {"agree": 3, "disagree": 0}, "on_each_pair's_order": {"agree": 2, "disagree": 0, "too_close_to_tell": 1}, "mean_difference": 0.0333, "mean_absolute_difference_as_percent_of_the_mean_size": 2.4, "mean_absolute_difference_in_changes_between_members_as_percent_of_their_mean_size": 33.3}, "optB88-vdW against rev-vdW-DF2": {"on_each_member's_sign": {"agree": 3, "disagree": 0}, "on_each_pair's_order": {"agree": 2, "disagree": 0, "too_close_to_tell": 1}, "mean_difference": 0.09, "mean_absolute_difference_as_percent_of_the_mean_size": 6.6, "mean_absolute_difference_in_changes_between_members_as_percent_of_their_mean_size": 22.2}, "RPBE against rev-vdW-DF2": {"on_each_member's_sign": {"agree": 3, "disagree": 0}, "on_each_pair's_order": {"agree": 2, "disagree": 0, "too_close_to_tell": 1}, "mean_difference": 0.153, "mean_absolute_difference_as_percent_of_the_mean_size": 11.2, "mean_absolute_difference_in_changes_between_members_as_percent_of_their_mean_size": 11.1}}}]}